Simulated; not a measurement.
{"formula": "ZrSbH", "space_group": "P-6m2", "property": "orbital make-up of the electronic states", "method": {"name": "r²SCAN, with Löwdin's projections of the states", "program": "our DFT code", "known_error": "In our tests on 61 crystals, our DFT code and VASP agreed within 0.05 eV on a centre and 1 point on a share nine times in ten, but another choice of orbitals often changes a share by 10 to 60% of itself, and typically moves a centre by 0.1 eV, or by 0.3 for an early metal's d and 0.7 for a metal's p."}, "notes": ["Our DFT code projects the states on free atoms' orbitals, made orthogonal by Löwdin's method, and our own script averages over energy, so counts and shares are approximate.", "A shell's centre is the mean energy of the middle 80% of its filled states, over all its element's atoms, and its marks are the means around their 10% and 90% points. Its count includes its share of the bonds, so a formally empty shell has one too.", "Energies are from the Fermi level, and states are counted down to −12 eV, or −17 for Zr 4d, Sb 5s and Sb 5p. A shell may have gaps between its marks, so its centre is a mean and needn't be a level. Weight in a distant band can pull a mark far out, and the centre too.", "Densities of states are of both spins, and are converged to about 5%, except beside narrow peaks and in dips. Those at the Fermi level are averaged over about 0.1 eV, so beside a steep edge they take in its tail.", "The rest of the states lies in shells that aren't named, such as most elements' outer s, or in no orbital, as between the atoms. Most metals' empty p shells aren't projected on, so their neighbours' counts and shares take in part of that weight.", "These states are calculated without spin–orbit coupling, which would split Sb 5p."], "caution": "The crystal's structure or ground state is in some doubt; see the notes after the results.", "values": {"filled_shells": {"Zr 4d": {"electrons_per_atom": 3.1, "centre_eV": -3.06, "lower_mark_eV": null, "upper_mark_eV": -1.1}, "Sb 5s": {"electrons_per_atom": 1.5, "centre_eV": -9.77, "lower_mark_eV": -10.8, "upper_mark_eV": -7.5}, "Sb 5p": {"electrons_per_atom": 3.6, "centre_eV": -2.87, "lower_mark_eV": -5.6, "upper_mark_eV": -1.0}, "H 1s": {"electrons_per_atom": 1.2, "centre_eV": -5.34, "lower_mark_eV": -7.1, "upper_mark_eV": -2.9}}, "states_at_the_fermi_level_per_eV_per_atom": 0.003, "mean_states_per_eV_per_atom_in_ranges_from_the_fermi_level": {"−1.5 to 0 eV": 0.31, "−0.3 to 0 eV": 0.002, "0 to 0.3 eV": 0.035, "0 to 1.5 eV": 0.29}, "shares_at_the_fermi_level_percent": {"Zr 4d": 92, "Sb 5p": 4, "H 1s": 2, "the rest": 2}, "states_at_the_fermi_level_per_eV_per_atom_of_its_element": {"Zr 4d": 0.009, "Sb 5s": 0.0, "Sb 5p": 0.0, "H 1s": 0.0}}, "structure": {"cell": {"a": 3.781, "c": 3.972}, "sites": [["Zr", "1a", 0, 0, 0], ["Sb", "1d", "1/3", "2/3", 0.5], ["H", "1e", "2/3", "1/3", 0]], "relaxed_in": "r²SCAN", "starting_structure": "a calculated one from the Alexandria database"}, "ground_state": {"method": "r²SCAN", "program": "our DFT code", "energy_above_hull_meV_per_atom": 0, "magnetic_order": "none"}, "notes_on_the_results": {"notes": ["Part of Zr 4d lies far down, among the s bands, which pull its lower mark down to −7.1 eV, so that isn't given as a value.", "Within 1.5 eV of the Fermi level the density of states, per eV and atom and averaged over about 0.1 eV, is highest (0.72) at −0.95 eV. Within 1.5 eV of the Fermi level it is lowest (0.002) at −0.10 eV.", "The remaining notes are on the crystal's structure and ground state.", "The ground state's bands, in r²SCAN, touch or overlap only slightly, and that functional can close a real gap."]}, "run_times": {"this_property": ["Our DFT code, r²SCAN single point with density of states (3 atoms, 1,089 k-points, 6,800-point k-mesh for the density of states): 18 s on 4 vCPUs (Intel Xeon)."]}}